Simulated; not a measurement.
{"formula": "Cs2NaLaCl6", "space_group": "Fm-3m", "property": "effective masses", "method": {"name": "r²SCAN+rVV10 without spin–orbit coupling or phonons, as the bare bands' conductivity masses, averaged over each edge's carriers at 300 K", "program": "The DFT code and BoltzTraP2 26.3.1"}, "notes": ["The distance to the next band is the least at one k-point, among the states within 0.1 eV of the edge.", "A density-of-states mass gives the effective density of states at 300 K, and can lie under the conductivity mass where a band isn't parabolic.", "Spin–orbit coupling splits a degenerate valence top, and in our tests on nine cubic crystals made the holes' density-of-states mass 1.8 times lighter.", "Values are capped at 50 mₑ. A heavier mass is only rough, and the interpolation's noise can make it far too light.", "The remaining notes are on the crystal's structure and ground state.", "The gap of a halide in r²SCAN+rVV10 is typically 25 to 35% too narrow, by our tests."], "caution": "Some of these results are doubtful; see the notes after them.", "structure": {"cell": {"a": 10.897}, "sites": [["Cs", "8c", 0.25, 0.25, 0.25], ["Na", "4a", 0, 0, 0], ["La", "4b", 0.5, 0.5, 0.5], ["Cl", "24e", 0.2471, 0, 0]], "relaxed_in": "r²SCAN+rVV10", "starting_structure": "a calculated one from the Materials Project"}, "values": {"electron_mass_mₑ": "over 50", "electron_density_of_states_mass_mₑ": 30, "effective_density_of_conduction_states_at_300_K_per_cm3": 4.2e+21, "conduction_bottom_at": "Γ", "distance_to_the_next_conduction_band_eV": 0.08, "hole_mass_mₑ": 2.5, "hole_density_of_states_mass_mₑ": 9.7, "effective_density_of_valence_states_at_300_K_per_cm3": 7.5e+20, "valence_top_at": "Γ", "distance_to_the_next_valence_band_eV": 0.0}, "ground_state": {"method": "r²SCAN+rVV10", "program": "dft", "energy_above_hull_meV_per_atom": 17, "magnetic_order": "none"}, "notes_on_the_results": {"notes": ["Electrons, whose edge lies at Γ: 580 mₑ in all directions. Their density-of-states mass, with all bands and valleys, is 30.2 mₑ. At the edge's own wavevector, the next band lies 0.12 eV higher. Among the states within 0.1 eV of the edge, that vertical distance falls to about 0.08 eV.", "Three bands meet at the valence top."], "on_the_method": {"known_error": "We have no test on bands as narrow as its electrons', whose masses depend strongly on the functional, and whose real carriers often hop as small polarons, while in our tests the holes' masses of nine semiconductors were 13% off HSE06's."}}, "run_times": {"this_property": ["r²SCAN+rVV10 single point with band energies, 3 runs (10 atoms, 3×3×3 k-mesh): from 7 s (bands at 1 k-point) to 9 s (bands at 10 k-points) on 4 vCPUs (AMD EPYC), summing to 25 s.", "r²SCAN+rVV10 single point with band energies, 4 runs (10 atoms, 3×3×3 k-mesh): from 9 s (bands at 84 k-points) to 13 s (bands at 320 k-points) on 16 vCPUs (AMD EPYC), summing to 45 s.", "BoltzTraP2, band interpolation and Boltzmann transport (10 atoms, 16 bands, 210 irreducible k-points): 18 s on 4 vCPUs (AMD EPYC).", "Together these used 15 vCPU-minutes."]}}